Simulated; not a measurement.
{"formula": "MgZr3Ti2", "space_group": "P4/mmm", "property": "Bader charges", "method": {"name": "r²SCAN, with Bader's analysis of the density", "program": "our DFT code", "known_error": "In our tests on over 100 crystals, our DFT code's and VASP's mean charges of an element differed by 0.01 e in the median, and by about 0.3 e at most, in perchlorates, where our DFT code's match a calculation with all the electrons."}, "notes": ["Sites are numbered by element in the order of the structure's list, and are given only where an element's atoms differ by 0.05 e or more.", "A Bader charge is not an oxidation state: in a salt it's usually smaller, and in an alloy it also counts how the atoms share the space.", "Our own script averages the atoms' charges, and gives any maximum of the density on a bond between two like atoms of a non-metal or metalloid to those atoms.", "Electrons between the atoms, as in an electride, count as an atom's unless the density has a maximum there."], "structure": {"cell": {"a": 3.052, "c": 13.697}, "sites": [["Mg", "1a", 0, 0, 0], ["Zr", "1d", 0.5, 0.5, 0.5], ["Zr", "2h", 0.5, 0.5, 0.1897], ["Ti", "2g", 0, 0, 0.3404]], "relaxed_in": "r²SCAN", "starting_structure": "a calculated one from the Alexandria database"}, "values": {"mean_charges_e": {"Mg": 0.96, "Zr": -0.48, "Ti": 0.23}, "charges_of_unlike_sites_e": {"Zr1": -0.16, "Zr2": -0.63}, "mean_basin_volumes_Å3": {"Mg": 12.1, "Zr": 27.1, "Ti": 17.1}}, "ground_state": {"method": "r²SCAN", "program": "our DFT code", "energy_above_hull_meV_per_atom": 48, "magnetic_order": "none"}, "run_times": {"this_property": ["Our DFT code, r²SCAN single point with Bader charges (6 atoms, 676 k-points): 31 s on 4 vCPUs (AMD EPYC)."]}}